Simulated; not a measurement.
{"formula": "BaO", "space_group": "Fm-3m", "property": "relaxed structure and ground state", "method": {"name": "rVV10", "program": "VASP 6.6.1", "in_general": "The crystal is relaxed with density functional theory in VASP, a plane-wave PAW code, using rVV10, a nonlocal van der Waals functional, with spin. DFT starts from a learned potential's guess (PET-MAD or PET-OMat) where that lies near the starting structure, and from the starting structure too where the guess goes far. A few collinear magnetic orders are tried wherever a moment survives, and the relaxation keeps the starting symmetry unless such an order lowers it. All this is at 0 K, for perfectly ordered crystals, without zero-point energy, spin–orbit coupling or a Hubbard U. VASP gives the energies, forces and stresses, and our own optimiser moves the atoms and the cell, with the stress corrected for the finite cutoff."}, "values": {"volume_Å3_per_atom": 21.68, "density_g_per_cm3": 5.87, "formation_energy_eV_per_atom": -2.767, "band_gap_eV": 1.98, "least_direct_gap_eV": 1.98, "magnetic_order": "none"}, "structure": {"cell": {"a": 5.577}, "sites": [["Ba", "4a", 0, 0, 0], ["O", "4b", 0.5, 0.5, 0.5]], "relaxed_in": "rVV10", "starting_structure": "a measured one from the Crystallography Open Database", "before_relaxation": {"space_group": "Fm-3m", "cell": {"a": 5.523}, "sites": [["Ba", "4a", 0, 0, 0], ["O", "4b", 0.5, 0.5, 0.5]]}}, "measured": ["Measured at an unlisted temperature: a = 5.523 Å (Wyckoff, Crystal Structures, volume 1, 1963; COD 9008599). That cell is probably in the old kX units, and so may be 0.2% too short. The relaxed volume is 3.0% larger."], "notes_on_the_results": {"notes": ["Relaxed BaO: space group Fm-3m, 2 atoms in the primitive cell, 21.68 Å³ per atom, 5.87 g/cm³", "Neighbours: Ba has 6 O at 2.79 Å [BaO₆ octahedron]. O has 6 Ba at 2.79 Å. The shortest Ba–Ba distance is 3.94 Å.", "Formation energy: −2.767 eV per atom, from bcc Ba (space group Im-3m) and O₂ molecules.", "Magnetism: no moments survive from a start with parallel spins.", "Band gap (rVV10): 1.98 eV, direct, at X."]}, "run_times": {"this_calculation": ["The learned potential PET-MAD, first guess at the structure, which DFT may not use (2 atoms): 9 s on 4 vCPUs (AMD EPYC).", "VASP, rVV10 single point, 2 runs (2 atoms): 15 s (5×5×5 k-mesh, spin-polarised, light settings) and 17 s (432 k-points) on 16 vCPUs.", "The learned potential PET-OMat, finite-difference Hessian to precondition DFT's relaxation (2 atoms): 11 s on 4 vCPUs (AMD EPYC).", "VASP, rVV10 relaxation (2 atoms, 5×5×5 k-mesh, 3 steps): 27 s on 16 vCPUs (Intel Xeon).", "VASP, rVV10 single point with band energies (2 atoms, 6×6×6 k-mesh, bands at 91 k-points): 24 s on 16 vCPUs (AMD EPYC).", "Together these used 23 vCPU-minutes."]}}